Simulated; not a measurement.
{"formula": "CmOAt", "space_group": "P4/nmm", "property": "refractive index and optical absorption", "method": {"name": "r²SCAN+rVV10 by independent particles, moved to HSE06's gap, without excitons, local fields, phonons or spin–orbit coupling", "program": "dft", "known_error": "We have no test on magnets, and in our tests on 54 other crystals with direct gaps over 1.2 eV, it missed the refractive index measured below the gap by 3% on average."}, "notes": ["Spin–orbit coupling, which is left out, narrows the band gap by an estimated 0.80 eV, and may move the onsets by as much. A solar cell's efficiency could be far from this one.", "The onsets share the error of HSE06's gap. We have no test on such magnets, and in our tests on four magnetic dioxides of actinides HSE06 missed the measured gap by 0.3 eV on average.", "The remaining notes are on the crystal's structure and ground state.", "Nearly all the compounds of At and Cm from which the hull is built are copies of like elements' compounds, so a missing competing phase is likelier than usual.", "Spin–orbit coupling, left out unless a result names it, is strong in At. In our r²SCAN tests it raised four astatides' formation energies by 0.2 eV per At atom, lowered KAtF₄'s by as much, and narrowed the astatides' gaps by up to 0.9 eV.", "The gap in r²SCAN+rVV10 is typically 20 to 30% too narrow, by our tests.", "With spin–orbit coupling a gap in r²SCAN+rVV10 is usually too narrow, so it needn't be nearer the real one than the gap without.", "r²SCAN+rVV10 can choose the wrong magnetic order, or give one to a crystal that really has none."], "values": {"refractive_index_at_long_wavelengths": 2.35, "electronic_permittivity": 5.52, "refractive_index_at_589_nm": 2.46, "refractive_index_at_589_nm_by_polarisation": {"across c": 2.51, "along c": 2.35}, "birefringence_at_long_wavelengths": 0.129, "birefringence_at_589_nm": 0.155, "abbe_number": 17, "onset_of_direct_absorption_at_1_per_μm_eV": 3.66, "onset_above_band_gap_eV": 0.16, "onset_of_direct_absorption_at_10_per_μm_eV": 3.98, "direct_absorption_at_589_nm_per_μm": 0, "efficiency_of_an_ideal_solar_cell_0.5_μm_thick_by_direct_absorption_percent": 0.7}, "structure": {"origin_choice": 2, "cell": {"a": 4.045, "c": 9.5}, "sites": [["Cm", "2c", 0.25, 0.25, 0.1208], ["O", "2a", 0.75, 0.25, 0], ["At", "2c", 0.25, 0.25, 0.6717]], "relaxed_in": "r²SCAN+rVV10", "starting_structure": "a guess, made by putting other elements into another crystal's structure, with its cell estimated from like compounds, by learned potentials and a fit to DFT's volumes"}, "ground_state": {"method": "r²SCAN+rVV10", "program": "dft", "energy_above_hull_meV_per_atom": 0, "magnetic_order": "antiferromagnetic"}, "notes_on_the_results": {"notes": ["Every transition is moved up by 0.52 eV, which makes the least direct gap 3.60 eV, as in HSE06. The band gap in HSE06 is 3.49 eV, and without phonons nothing is absorbed between the two.", "The transition across r²SCAN+rVV10's least direct gap, at R, is weak: its Kane energy 2|p|²/m is 0.02 eV, as a mean over polarisations (0.04 across c and 0.00 along c). The first transition at that point whose mean Kane energy is 1 eV or more lies 1.56 eV higher.", "Some polarisation reaches 1 per μm at 3.65 eV, and at 3.87 eV all of them do, a spread of 0.22 eV. By axis, it is first reached at 3.65 eV across c and 3.87 eV along c.", "Up to 11 eV, the mean ε₂, smoothed by 0.1 eV, has peaks of 6.9 at 5.2 eV and 10 at 7.1 eV.", "In a magnet one shift for all transitions is crude, and those within an ion's own shell, which colour many such crystals, are missing. Local fields would lower the index and the absorption most for light polarised perpendicular to its layers. In our tests on four layered semiconductors, that index less the one within the layers was 0.2 to 0.6 too high, so a large birefringence may be half the real one, and a small one many times too small or of the wrong sign. If p, d or f levels of Cm and At form a band edge, spin–orbit coupling mixes them, which can brighten a weak or forbidden transition, though not one that parity forbids, and can shrink the spread between polarisations. r²SCAN+rVV10 misplaces the f levels of Cm, so the transitions from or to them are unreliable."]}, "run_times": {"this_property": ["HSE06 single point with band energies (6 atoms, 75 k-points, bands at 6 k-points, spin-polarised): 2.2 min on 16 vCPUs (Intel Xeon).", "PBEsol+U single point (6 atoms, 16 k-points, spin-polarised): 8 s on 4 vCPUs (Intel Xeon).", "HSE06 single point (6 atoms, 75 k-points, spin-polarised): 27 s on 16 vCPUs (AMD EPYC).", "r²SCAN+rVV10 single point with independent-particle optics, 2 runs (6 atoms, 256 k-points, spin-polarised): 94 s (1 k-point for the optics, 37 empty bands) and 13 min (53 empty bands, k·p interpolation between the k-points) on 4 vCPUs (Intel Xeon).", "Together these used 1.7 vCPU-hours."]}}